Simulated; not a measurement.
{"formula": "HfMoN", "space_group": "P4/nmm", "property": "Bader charges", "method": {"name": "r²SCAN, with Bader's analysis of the density", "program": "our DFT code", "known_error": "In our tests on over 100 crystals, our DFT code's and VASP's mean charges of an element differed by 0.01 e in the median, and by about 0.3 e at most, in perchlorates, where our DFT code's match a calculation with all the electrons."}, "notes": ["A Bader charge is not an oxidation state: in a salt it's usually smaller, and in an alloy it also counts how the atoms share the space.", "Our own script averages the atoms' charges, and gives any maximum of the density on a bond between two like atoms of a non-metal or metalloid to those atoms.", "Electrons between the atoms, as in an electride, count as an atom's unless the density has a maximum there.", "The values leave out spin–orbit coupling."], "values": {"mean_charges_e": {"Hf": 2.01, "Mo": -0.12, "N": -1.88}, "mean_basin_volumes_Å3": {"Hf": 11.3, "Mo": 16.7, "N": 11.4}}, "structure": {"origin_choice": 2, "cell": {"a": 3.178, "c": 7.807}, "sites": [["Hf", "2c", 0.25, 0.25, 0.1583], ["Mo", "2c", 0.25, 0.25, 0.5854], ["N", "2c", 0.25, 0.25, 0.8701]], "relaxed_in": "r²SCAN", "starting_structure": "a calculated one from the Alexandria database"}, "ground_state": {"method": "r²SCAN", "program": "our DFT code", "energy_above_hull_meV_per_atom": 35, "magnetic_order": "none"}, "run_times": {"this_property": ["Our DFT code, r²SCAN single point with Bader charges (6 atoms, 1,152 k-points): 16 s on 4 vCPUs (AMD EPYC)."]}}